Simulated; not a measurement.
{"formula": "SrLaCoMnO6", "space_group": "Cm", "property": "refractive index and optical absorption", "method": {"name": "r²SCAN+U by independent particles, moved to HSE06's gap, without excitons, local fields, phonons or spin–orbit coupling", "program": "dft", "known_error": "We have no test on magnets, and in our tests on 54 other crystals with direct gaps over 1.2 eV, it missed the refractive index measured below the gap by 3% on average."}, "notes": ["In a magnet one shift for all transitions is crude, and those within an ion's own shell, which colour many such crystals, are missing. r²SCAN+U misplaces the f levels of La, so the transitions from or to them are unreliable.", "The onsets share the error of HSE06's gap. In our tests on 44 magnetic insulators of 3d metals, HSE06 missed the measured gap, mostly an edge of absorption, by 0.7 eV on average, and was usually too wide.", "The remaining notes are on the crystal's structure and ground state.", "In our tests on oxides, the gap in r²SCAN with a U missed measured ones by 0.5 eV on average, and was about as often too wide as too narrow.", "r²SCAN+U can choose the wrong magnetic order, or give one to a crystal that really has none.", "With a U, an order of the d orbitals can distort a crystal far more than it really does."], "structure": {"cell": {"a": 9.308, "b": 5.502, "c": 5.547, "beta": 126.2}, "sites": [["Sr", "2a", 0, 0, 0], ["La", "2a", 0.4992, 0, 0.4943], ["Co", "2a", 0.2497, 0, 0.7506], ["Mn", "2a", 0.7498, 0, 0.2503], ["O", "2a", 0.0009, 0, 0.5443], ["O", "2a", 0.4989, 0, 0.9449], ["O", "4b", 0.2237, 0.2607, 0.4689], ["O", "4b", 0.2761, 0.2529, 0.0386]], "relaxed_in": "r²SCAN+U (U = 2.3 eV on Co and 1.7 eV on Mn)", "starting_structure": "a calculated one from the Alexandria database"}, "values": {"refractive_index_at_long_wavelengths": 2.49, "electronic_permittivity": 6.18, "refractive_index_at_589_nm": 2.73, "refractive_index_at_589_nm_by_polarisation": {"along b": 2.59, "at 3° from c": 2.61, "nearly perpendicular to the bc plane": 2.98}, "birefringence_at_long_wavelengths": 0.227, "birefringence_at_589_nm": 0.383, "abbe_number": null, "onset_of_direct_absorption_at_1_per_μm_eV": 2.56, "onset_above_band_gap_eV": 0.22, "onset_of_direct_absorption_at_10_per_μm_eV": 2.85, "direct_absorption_at_589_nm_per_μm": 0, "efficiency_of_an_ideal_solar_cell_0.5_μm_thick_by_direct_absorption_percent": 10.1}, "ground_state": {"method": "r²SCAN+U", "program": "dft", "energy_above_hull_meV_per_atom": 0, "magnetic_order": "antiferromagnetic", "kind_of_order_is_decided_in_this_method": false}, "notes_on_the_results": {"notes": ["Every transition is moved up by 1.14 eV, which makes the least direct gap 2.53 eV, as in HSE06. The band gap in HSE06 is 2.33 eV, and without phonons nothing is absorbed between the two.", "The transition across r²SCAN+U's least direct gap is forbidden or nearly so: its Kane energy 2|p|²/m is under 0.01 eV. The first transition at that point whose mean Kane energy is 1 eV or more lies 0.83 eV higher.", "Some polarisation reaches 1 per μm at 2.54 eV, and at 2.70 eV all of them do, a spread of 0.17 eV. The first polarisation lies at 57° from a and the last at 16° from c, 86° apart.", "Up to 10 eV, the mean ε₂, smoothed by 0.1 eV, has peaks of 7.3 at 3.4 eV, 8.0 at 4.0 eV and 4.0 at 7.0 eV.", "The mean index rises by 0.3687 from 656 to 486 nm, for an Abbe number of 4.7, which doesn't count, since the crystal absorbs at or near those wavelengths.", "Sunlight (AM1.5G) offers 8.5 mA/cm² above the band gap of 2.33 eV, of which a film 500 nm thick on a mirror, with no reflection at its front, absorbs 5.4 by direct transitions. With only the radiative loss of a perfect absorber with that gap, a film's efficiency would be 10.1%.", "The remaining notes are on the crystal's structure and ground state.", "The crystal's relaxation began in space group F-43m with 10 atoms in the primitive cell, and didn't keep that symmetry."]}, "run_times": {"this_property": ["HSE06 single point with band energies (40 atoms, 18 k-points, bands at 9 k-points, spin-polarised): 3.0 min on 32 vCPUs (AMD EPYC).", "r²SCAN+U single point with independent-particle optics (40 atoms, 96 k-points, 48-point k-mesh for the optics, 392 bands, k·p interpolation between the k-points, spin-polarised): 5.9 min on 16 vCPUs (AMD EPYC).", "r²SCAN+U single point with independent-particle optics (40 atoms, 96 k-points, 1 k-point for the optics, 158 empty bands, spin-polarised): 7.1 min on 16 vCPUs (AMD EPYC).", "Together these used 5.1 vCPU-hours."]}}